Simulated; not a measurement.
{"formula": "Mn3Co", "space_group": "P4/mmm", "property": "magnetocrystalline anisotropy and orbital moments", "method": {"name": "r²SCAN with spin–orbit coupling, in the projected form, by second variation, summed by tetrahedra, without the spins' canting", "program": "dft", "known_error": "On 20 ferromagnetic metals in our tests, given their measured structures and orders, it had the measured easy direction for 16 and the anisotropy constant within a factor of two for 10, but another order can reverse its sign. r²SCAN has no unique form for spins that can tilt. On 60 random magnets with small cells, in the DFT code but with smearing, older PAW data and coarser k-meshes, the spin–orbit part in its multicollinear form, which we trust less, differed from the projected form's by a median of 21%, and had the other sign for 6."}, "notes": ["These values belong to the calculated collinear order, which may well not be the real one, and another order would have others.", "The anisotropy field is 2K/M, the magnetic hardness is √(K/μ₀M²), and the bound on the energy product is for a coercivity as large as that field.", "The anisotropy is for 0 K, and includes the dipolar energy. We haven't tested the orbital moments against measurements.", "The remaining notes are on the crystal's structure and ground state.", "r²SCAN puts the magnetic metals Cr, Fe and Co too low in energy beside many of their compounds, so one that has been made can seem unstable, most of all where that element is among its competing phases.", "r²SCAN can give a metal moments that are too large, or that the real one lacks, and can choose the wrong order.", "r²SCAN's large moments on Mn made several metals' volumes over 5% too large in our tests."], "caution": "The crystal's structure or ground state is in some doubt; see the notes after the results.", "values": {"anisotropy_constant_MJ_per_m3": 0.67, "anisotropy_energy_meV_per_magnetic_atom": 0.054, "easy_axis": "c", "direction_is_clear_of_the_k_point_error": true, "anisotropy_field_T": 1.6, "magnetic_hardness_parameter": 0.86, "bound_on_the_energy_product_kJ_per_m3": 226, "spin_magnetisation_T": 1.07, "orbital_moments_μB": {"spins along c": {"Mn1": 0.011, "Mn2": 0.011, "Co": 0.05}, "spins along a": {"Mn1": 0.011, "Mn2": 0.01, "Co": 0.05}}}, "structure": {"cell": {"a": 4.049, "c": 3.153}, "sites": [["Mn", "1a", 0, 0, 0], ["Mn", "2e", 0, 0.5, 0.5], ["Co", "1c", 0.5, 0.5, 0]], "relaxed_in": "r²SCAN", "starting_structure": "a calculated one from the Alexandria database"}, "ground_state": {"method": "r²SCAN", "program": "dft", "energy_above_hull_meV_per_atom": 73, "magnetic_order": "ferrimagnetic"}, "notes_on_the_results": {"notes": ["In the calculated order, spins are opposed in all of the Mn1–Mn2 pairs at 2.57 Å and in all of the Co–Mn1 pairs at 2.86 Å. An element's sites are numbered as they come in the structure. The real crystal's pattern can be another.", "Spin–orbit coupling is added to the collinear state by second variation. In r²SCAN the spin moments within atomic spheres are Mn1 −3.58, Mn2 3.45, Co 1.56 μB. The magnetic atoms are taken to be those of Mn1, Mn2 and Co.", "The easy axis is c. Spins at right angles to it, along a, cost 0.054 meV per magnetic atom more, so K = 0.67 MJ/m³, to within about 0.01 from the k-points and how they are summed.", "In meV per magnetic atom, the energy along a less that along c is made of +0.049 from spin–orbit coupling in second variation with smearing, +0.001 from removing the smearing and +0.004 from the dipolar fields between the atoms (without a sample's shape). Half the change in each element's spin–orbit energy is Mn +0.016, Co +0.031. That splits what two elements cause together equally between them, and would add up to the first part if second order were exact.", "Orbital moments are means over a site's atoms, projected on orthogonalised (Löwdin) atomic orbitals, in second variation, and positive where parallel to the atom's spin.", "The dipolar part is summed over the spin density of the run without spin–orbit coupling. It leaves out each atom's field on itself, taking an atom to be all the points that lie nearest to it. With touching spheres as the atoms, it would be +0.002 meV per magnetic atom, in place of +0.004.", "In its projected form, r²SCAN sees the spin density only along the direction that is being tested, so a tilt of the spins away from that direction has no exchange field. Symmetry lets the spins cant when they lie along some of these directions. The projected form leaves out the energy of that canting, which can exceed the whole anisotropy, and reverse its sign.", "The finest k-mesh has 6,912 points. The directions' energies are summed on it by tetrahedra, which have no smearing but converge more slowly with the k-mesh. The density, the spin and orbital moments and the elements' shares have a Gaussian smearing of 0.1 eV. The PAW data and the cutoff, of 561 eV, are the defaults of the DFT code.", "The remaining notes are on the crystal's structure and ground state.", "The crystal's relaxation moved far from the starting structure.", "The crystal's relaxation began in space group Pmm2 with 4 atoms in the primitive cell, and ended within 0.03 Å of the higher symmetry of space group P4/mmm.", "Another structure of this formula, one from the Materials Project in space group Cmcm, lies 9 meV per atom below the crystal."]}, "run_times": {"this_property": ["r²SCAN single point (4 atoms, 864 k-points, spin-polarised): 11 s on 4 vCPUs (Intel Xeon).", "NumPy and SciPy, dipolar sum over the spin density: 1 s on 4 vCPUs (Intel Xeon).", "r²SCAN single point with force-theorem magnetic anisotropy, continued from the converged state (4 atoms, 864 k-points, 6,912-point k-mesh for the non-self-consistent bands, spin-polarised): 96 s on 4 vCPUs (Intel Xeon).", "Together these used 7.2 vCPU-minutes."]}}